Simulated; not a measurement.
{"subject": "A step of wet etching: the B–O bond of B(OH)₂–OSi(OH)₃, attacked in water by H₃PO₄, with 2 further water molecules", "context": "The cluster is a free molecule that stands for one site of borosilicate glass, with no lattice to hold it. The etchant is met in hot phosphoric acid. Clusters and etchants are crossed systematically, so this needn't be a workable etch, and one step's rate isn't a film's etch rate.", "cluster_smiles": "O[Si](O)(O)[O:2][B:1](O)O", "etchant_smiles": "[OH:3]P(O)(O)=O", "numbered_atoms": "1 is the centre, 2 leaves it, and 3 or an atom like it attacks. Protons on N, O, S and halogens are free to move, so the names are of the starting forms.", "total_charge": 0, "method": {"search": "A learned potential (OrbMol-v2), with a correction for the solvent that we fitted to DFT, searched at random for the complexes, intermediates and saddles, with protons passing directly or by way of the other molecules. It kept only paths on which the named etchant breaks the named bond, though a water may bind the centre too, and which leave the cluster's other bonds whole. So an attack by another of the molecules, on another bond or on a capping group may be faster. Most of that search ran on a quicker network that we taught to copy the potential, which then refined the lowest. All structures are closed shells, so no path by way of radicals, or of the solid's own electrons and holes, was searched.", "structures_and_vibrations": "B3LYP-D4 in PySCF, in a C-PCM continuum of water with SMD's radii (but at least 2 Å for metals), then converged the lowest candidates, followed each saddle downhill to both its ends by relaxations in short steps, and gave the vibrations, by differences of its forces. Its basis is def2-SVP on H to F, and def2-TZVP on heavier atoms without the main groups' f functions, with diffuse functions on N, chalcogens and halogens. Every structure, vibration and energy here is from DFT or beyond. ", "energies": "Final energies are single points by PySCF, in the def2-TZVPD basis with density fitting, in SMD's continuum of water at 25 °C, with SMD18's radii for Br and I and at least 2 Å for each metal. Elements past Kr have def2's scalar-relativistic core potentials, and there is no other relativity, no spin–orbit coupling and no counterpoise correction. The second continuum is C-PCM, with 1.2 times the van der Waals radii (1.32 Å for H, and at least 2.4 Å for metals) and no surface tensions. The values in a vacuum are on the same structures. There most ions with two or more negative charges don't bind their last electrons, which only the basis holds in. CCSD(T) is a composite estimate of its basis limit in a vacuum, with ωB97M-V's solvation energy added: Hartree–Fock in quadruple zeta, MP2's correlation extrapolated from triple and quadruple zeta (both by PySCF), and Psi4's DLPNO-CCSD(T) less its local MP2 in triple zeta, with its normal cut-offs, but for a tight one on pairs and looser ones on triples. The bases are jun-cc-pV(n+d)Z for H, B to F and Al to Cl, cc-pwCVnZ for the d block, and aug-cc-pwCVnZ less its highest diffuse shell for the heavier p block, with core potentials from Cu on. The d block's outer cores and the heavier p block's d shells are correlated, and other cores are frozen. On 14 small reactions of ours, the local approximation was 0.014 eV (0.6% of their mean size) from canonical CCSD(T) on average, and at most 0.04 eV (3%), and bound every complex a little too weakly.", "charges_and_bond_orders": "Charges, Wiberg's bond orders (both in intrinsic atomic orbitals) and frontier levels are ωB97M-V's in SMD. Atoms are numbered by their lines in that point's own structure, and angles are in degrees.", "free_energies": "A free energy adds to each method's energy the zero-point and thermal terms of a rigid rotor and harmonic oscillator, with Grimme's free-rotor entropy for soft modes, at 1 mol/L. Each state is the lowest arrangement that was found for it, with no symmetry number or entropy of conformers, so values are for one bond. Changes of conformer and of hydrogen bonds, the moves of protons away from an intermediate's centre or within the reactants' and products' complexes, and a metal's uptake of water are all taken to be fast.", "barriers_and_rates": "The barrier is the largest rise in free energy along the path, from the separate reactants, their complex, or any intermediate that is reached before that rise's top. B3LYP-D4, with estimated thermal terms, judges which minima off the path are so reached. But where such a minimum seemed deep enough to raise the barrier, and its way in lay within about 30 kJ/mol of that top, ωB97M-V at 25 °C settles it for all methods. Every method's barrier is along the path that is lowest by ωB97M-V, which needn't be its own lowest. Rates are Eyring's, with no tunnelling or recrossing. The continuum is that of pure water at 25 °C at every temperature, which is a rough stand-in for a hot or concentrated bath, and its own entropy is counted in the energy. Bringing molecules together costs a gas's entropy here, so a barrier from the separate reactants probably grows too fast with temperature, by roughly 15 kJ/mol in 100 K, and these rates give no reliable activation energy."}, "known_errors": "These calculations missed their check against measurements, in every method. On 31 measured rates of molecules in water, ωB97M-V's barriers are 13 kJ/mol (17%) off on average, which is over a hundredfold in rate. It orders 49 of 53 clearly different pairs of molecules' rates rightly, but its differences are about as far off as the measured ones are large. Against 19 etch rates of Si, Ge and their compounds, each taken as one site's barrier, it's 27 kJ/mol (30%) off, and orders only 16 of 21 clear pairs rightly, so it doesn't predict selectivities. Its 22 activation energies are 30 kJ/mol (51%) too low on average. No molecule tested an oxidation, fluoride's attack on Si, or any bond of Si or Ge but Si–O, and nothing tested HfO₂, ZrO₂, a low-k film or any III–V compound but AlN. For four reactions of fluoroborates, ωB97M-V's barriers are 16 kJ/mol (17%) off on average. In our own tests, three new searches in place of the one, with an earlier and less thorough way of following them up, moved 102 barriers by 4 kJ/mol (6%) on average, 13 of them by over 10, and by at most 26. Converging and vibrating the structures again in a triple-zeta basis on every atom moved 21 smaller cases' barriers by 1.2 kJ/mol (1.4%) on average, and by at most 4. The forces leave out the grid's response. Adding it, on a finer grid, moved 34 structures' free energies by 0.3 kJ/mol on average (0.4% of a typical barrier), and by at most 3.", "separate_reactants": {"about": "The zero of every level is the cluster alone at 1 mol/L, and the etchant together with its waters at 1 mol/L, each in the continuum. The etchant's waters are arranged as in a further search, for forms with fewer hydrogen bonds, whose softer vibrations lower the free energy. ", "cluster": {"centre": "B2", "centre's_charge": 0.99, "centre's_neighbours": [{"atoms": "B2–O4", "group": "O(Si), which leaves", "length_ang": 1.375, "bond_order": 0.94, "charge": -0.89, "hydrogen_bonds_accepted": 0}, {"atoms": "B2–O1", "group": "OH", "length_ang": 1.367, "bond_order": 1.01, "charge": -0.75, "hydrogen_bonds_accepted": 0, "angle_from_the_leaving_atom": 121}, {"atoms": "B2–O3", "group": "OH", "length_ang": 1.369, "bond_order": 1.0, "charge": -0.75, "hydrogen_bonds_accepted": 0, "angle_from_the_leaving_atom": 119}], "highest_filled_eV": -11.565, "lowest_empty_eV": 0.49}, "etchant_with_its_waters": {"molecules": "H₃PO₄ + 2 H₂O", "highest_filled_eV": -11.094}}, "mechanism": "associative: the centre takes a new group, and the bond breaks afterwards", "lowest_path_found": [{"point": "the reactants' complex", "molecules": "BSiH₅O₆ + H₃PO₄ + 2 H₂O", "free_energy_at_25_C_kJ_per_mol": {"ωB97M-V": 18.3, "PBE0-D3(BJ)": 9.5, "r²SCAN-D4": 7.7, "LC-ωPBE-D3(BJ)": 20.3, "ωB97M-V in C-PCM": 18.1}, "energy_without_thermal_terms_by_ωB97M-V_kJ_per_mol": -60.3, "centre": "B6", "centre's_charge": 0.97, "centre's_neighbours": [{"atoms": "B6–O5", "group": "O(Si), which leaves", "length_ang": 1.369, "bond_order": 0.97, "charge": -0.86, "hydrogen_bonds_accepted": 0}, {"atoms": "B6–O7", "group": "OH", "length_ang": 1.377, "bond_order": 0.97, "charge": -0.73, "hydrogen_bonds_accepted": 1, "angle_from_the_leaving_atom": 123}, {"atoms": "B6–O8", "group": "OH", "length_ang": 1.367, "bond_order": 1.02, "charge": -0.73, "hydrogen_bonds_accepted": 0, "angle_from_the_leaving_atom": 117}]}, {"point": "saddle 1", "what": "Between the two ends of its descents, B6–O13 forms.", "unstable_mode_per_cm": "203i", "that_mode_mostly_changes": ["B6–O13"], "free_energy_at_25_C_kJ_per_mol": {"ωB97M-V": 37.5, "PBE0-D3(BJ)": 33.8, "r²SCAN-D4": 30.6, "LC-ωPBE-D3(BJ)": 38.6, "ωB97M-V in C-PCM": 32.4}, "energy_without_thermal_terms_by_ωB97M-V_kJ_per_mol": -35.8, "centre": "B6", "centre's_charge": 0.92, "centre's_neighbours": [{"atoms": "B6–O5", "group": "O(Si), which leaves", "length_ang": 1.409, "bond_order": 0.86, "charge": -0.89, "hydrogen_bonds_accepted": 0}, {"atoms": "B6–O7", "group": "OH", "length_ang": 1.391, "bond_order": 0.94, "charge": -0.77, "hydrogen_bonds_accepted": 0, "angle_from_the_leaving_atom": 119}, {"atoms": "B6–O8", "group": "OH", "length_ang": 1.406, "bond_order": 0.9, "charge": -0.73, "hydrogen_bonds_accepted": 1, "angle_from_the_leaving_atom": 118}, {"atoms": "B6–O13", "group": "O(P)", "length_ang": 1.947, "bond_order": 0.31, "charge": -0.96, "hydrogen_bonds_accepted": 0, "angle_from_the_leaving_atom": 98}]}, {"point": "intermediate 1", "what": "an adduct", "molecules": "BSiH₇PO₁₀⁻ + H₃O⁺ + H₂O", "free_energy_at_25_C_kJ_per_mol": {"ωB97M-V": 33.8, "PBE0-D3(BJ)": 24.6, "r²SCAN-D4": 21.8, "LC-ωPBE-D3(BJ)": 27.6, "ωB97M-V in C-PCM": 36.7}, "energy_without_thermal_terms_by_ωB97M-V_kJ_per_mol": -39.0, "centre": "B6", "centre's_charge": 0.89, "centre's_neighbours": [{"atoms": "B6–O5", "group": "O(Si), which leaves", "length_ang": 1.459, "bond_order": 0.78, "charge": -0.91, "hydrogen_bonds_accepted": 0}, {"atoms": "B6–O7", "group": "OH", "length_ang": 1.432, "bond_order": 0.86, "charge": -0.8, "hydrogen_bonds_accepted": 0, "angle_from_the_leaving_atom": 114}, {"atoms": "B6–O8", "group": "OH", "length_ang": 1.481, "bond_order": 0.74, "charge": -0.7, "hydrogen_bonds_accepted": 1, "angle_from_the_leaving_atom": 109}, {"atoms": "B6–O13", "group": "O(P)", "length_ang": 1.54, "bond_order": 0.65, "charge": -0.88, "hydrogen_bonds_accepted": 0, "angle_from_the_leaving_atom": 108}]}, {"point": "saddle 2", "what": "Between the two ends of its descents, H22 moves from O14 to O5.", "unstable_mode_per_cm": "450i", "that_mode_mostly_changes": ["O14–H22", "O5–H22"], "free_energy_at_25_C_kJ_per_mol": {"ωB97M-V": 48.3, "PBE0-D3(BJ)": 42.0, "r²SCAN-D4": 37.4, "LC-ωPBE-D3(BJ)": 44.7, "ωB97M-V in C-PCM": 49.6}, "energy_without_thermal_terms_by_ωB97M-V_kJ_per_mol": -23.4, "note": "By ωB97M-V, with the thermal terms, it lies under a neighbouring minimum, and so is no barrier from that side.", "centre": "B6", "centre's_charge": 0.89, "centre's_neighbours": [{"atoms": "B6–O5", "group": "OH(Si), which leaves", "length_ang": 1.539, "bond_order": 0.63, "charge": -0.8, "hydrogen_bonds_accepted": 0}, {"atoms": "B6–O7", "group": "OH", "length_ang": 1.435, "bond_order": 0.86, "charge": -0.77, "hydrogen_bonds_accepted": 0, "angle_from_the_leaving_atom": 105}, {"atoms": "B6–O8", "group": "OH", "length_ang": 1.443, "bond_order": 0.83, "charge": -0.75, "hydrogen_bonds_accepted": 1, "angle_from_the_leaving_atom": 110}, {"atoms": "B6–O13", "group": "O(P)", "length_ang": 1.498, "bond_order": 0.7, "charge": -0.86, "hydrogen_bonds_accepted": 0, "angle_from_the_leaving_atom": 109}], "other_changing_bonds": [{"atoms": "O5–H22", "length_ang": 1.166, "bond_order": 0.45}, {"atoms": "O14–H22", "length_ang": 1.256, "bond_order": 0.37}]}, {"point": "intermediate 2", "what": "an adduct", "molecules": "BSiH₈PO₁₀ + 2 H₂O", "free_energy_at_25_C_kJ_per_mol": {"ωB97M-V": 49.3, "PBE0-D3(BJ)": 44.5, "r²SCAN-D4": 40.8, "LC-ωPBE-D3(BJ)": 46.8, "ωB97M-V in C-PCM": 47.8}, "energy_without_thermal_terms_by_ωB97M-V_kJ_per_mol": -25.4, "centre": "B6", "centre's_charge": 0.89, "centre's_neighbours": [{"atoms": "B6–O5", "group": "OH(Si), which leaves", "length_ang": 1.561, "bond_order": 0.59, "charge": -0.77, "hydrogen_bonds_accepted": 0}, {"atoms": "B6–O7", "group": "OH", "length_ang": 1.431, "bond_order": 0.86, "charge": -0.77, "hydrogen_bonds_accepted": 0, "angle_from_the_leaving_atom": 104}, {"atoms": "B6–O8", "group": "OH", "length_ang": 1.437, "bond_order": 0.84, "charge": -0.75, "hydrogen_bonds_accepted": 1, "angle_from_the_leaving_atom": 109}, {"atoms": "B6–O13", "group": "O(P)", "length_ang": 1.488, "bond_order": 0.72, "charge": -0.85, "hydrogen_bonds_accepted": 0, "angle_from_the_leaving_atom": 109}]}, {"point": "saddle 3", "what": "Between the two ends of its descents, B6–O5 breaks.", "unstable_mode_per_cm": "93i", "that_mode_mostly_changes": ["O5–B6"], "free_energy_at_25_C_kJ_per_mol": {"ωB97M-V": 58.6, "PBE0-D3(BJ)": 55.7, "r²SCAN-D4": 52.7, "LC-ωPBE-D3(BJ)": 59.8, "ωB97M-V in C-PCM": 60.0}, "energy_without_thermal_terms_by_ωB97M-V_kJ_per_mol": -22.7, "centre": "B6", "centre's_charge": 0.91, "centre's_neighbours": [{"atoms": "B6–O5", "group": "OH(Si), which leaves", "length_ang": 1.796, "bond_order": 0.39, "charge": -0.8, "hydrogen_bonds_accepted": 0}, {"atoms": "B6–O7", "group": "OH", "length_ang": 1.393, "bond_order": 0.95, "charge": -0.76, "hydrogen_bonds_accepted": 0, "angle_from_the_leaving_atom": 104}, {"atoms": "B6–O8", "group": "OH", "length_ang": 1.407, "bond_order": 0.9, "charge": -0.74, "hydrogen_bonds_accepted": 1, "angle_from_the_leaving_atom": 104}, {"atoms": "B6–O13", "group": "O(P)", "length_ang": 1.454, "bond_order": 0.77, "charge": -0.84, "hydrogen_bonds_accepted": 0, "angle_from_the_leaving_atom": 102}]}, {"point": "the products' complex", "molecules": "BH₄PO₆ + SiH₄O₄ + 2 H₂O", "free_energy_at_25_C_kJ_per_mol": {"ωB97M-V": 33.6, "PBE0-D3(BJ)": 28.1, "r²SCAN-D4": 25.9, "LC-ωPBE-D3(BJ)": 36.4, "ωB97M-V in C-PCM": 32.0}, "energy_without_thermal_terms_by_ωB97M-V_kJ_per_mol": -44.0, "centre": "B6", "centre's_charge": 0.96, "centre's_neighbours": [{"atoms": "B6–O5", "group": "OH(Si), which leaves", "length_ang": 3.385, "bond_order": 0, "charge": -0.89, "hydrogen_bonds_accepted": 1}, {"atoms": "B6–O7", "group": "OH", "length_ang": 1.349, "bond_order": 1.08, "charge": -0.74, "hydrogen_bonds_accepted": 1}, {"atoms": "B6–O8", "group": "OH", "length_ang": 1.371, "bond_order": 1.0, "charge": -0.7, "hydrogen_bonds_accepted": 1}, {"atoms": "B6–O13", "group": "O(P)", "length_ang": 1.396, "bond_order": 0.89, "charge": -0.82, "hydrogen_bonds_accepted": 0}]}], "barrier": {"at_25_C_kJ_per_mol": {"ωB97M-V": 58.6, "PBE0-D3(BJ)": 55.7, "r²SCAN-D4": 52.7, "LC-ωPBE-D3(BJ)": 59.8, "ωB97M-V in C-PCM": 60.0}, "range_over_the_methods_kJ_per_mol": 7.3, "that_range_as_percent_of_ωB97M-V's_barrier": 12, "by_ωB97M-V_it_runs": "from the separate reactants to saddle 3", "its_parts_by_ωB97M-V_kJ_per_mol": {"energy_in_a_vacuum": -76.3, "the_continuum": 53.6, "zero_point_energy": 14.7, "thermal_enthalpy": -7.8, "minus_T_times_entropy": 74.4}, "the_same_rise_by_the_structures'_B3LYP-D4_kJ_per_mol": 49.1}, "rates": [{"celsius": 25, "barrier_by_ωB97M-V_kJ_per_mol": 58.6, "log10_of_the_rate_per_second_with_1_mol_per_L_of_etchant": {"ωB97M-V": 2.5, "PBE0-D3(BJ)": 3.0, "r²SCAN-D4": 3.6, "LC-ωPBE-D3(BJ)": 2.3, "ωB97M-V in C-PCM": 2.3}, "log10_of_the_dilute_rate_constant_from_the_separate_reactants_by_ωB97M-V_L_per_mol_s": 2.5}, {"celsius": 80, "barrier_by_ωB97M-V_kJ_per_mol": 71.6, "log10_of_the_rate_per_second_with_1_mol_per_L_of_etchant": {"ωB97M-V": 2.3, "PBE0-D3(BJ)": 2.7, "r²SCAN-D4": 3.2, "LC-ωPBE-D3(BJ)": 2.1, "ωB97M-V in C-PCM": 2.1}}, {"celsius": 160, "barrier_by_ωB97M-V_kJ_per_mol": 90.4, "log10_of_the_rate_per_second_with_1_mol_per_L_of_etchant": {"ωB97M-V": 2.1, "PBE0-D3(BJ)": 2.4, "r²SCAN-D4": 2.8, "LC-ωPBE-D3(BJ)": 1.9, "ωB97M-V in C-PCM": 1.9}}], "another_path": {"mechanism": "associative: the centre takes a new group, and the bond breaks afterwards", "points": ["the reactants' complex", "saddle 1", "intermediate 1", {"point": "saddle 4", "what": "Between the two ends of its descents, B6–O5 breaks and H26 moves from O15 to O5.", "unstable_mode_per_cm": "167i", "that_mode_mostly_changes": ["O5–B6"], "free_energy_at_25_C_kJ_per_mol": {"ωB97M-V": 65.5, "PBE0-D3(BJ)": 65.0, "r²SCAN-D4": 60.6, "LC-ωPBE-D3(BJ)": 67.8, "ωB97M-V in C-PCM": 64.2}, "energy_without_thermal_terms_by_ωB97M-V_kJ_per_mol": -9.4, "centre": "B6", "centre's_charge": 0.91, "centre's_neighbours": [{"atoms": "B6–O5", "group": "OH(Si), which leaves", "length_ang": 1.878, "bond_order": 0.33, "charge": -0.84, "hydrogen_bonds_accepted": 0}, {"atoms": "B6–O7", "group": "OH", "length_ang": 1.383, "bond_order": 0.97, "charge": -0.78, "hydrogen_bonds_accepted": 0, "angle_from_the_leaving_atom": 103}, {"atoms": "B6–O8", "group": "OH", "length_ang": 1.395, "bond_order": 0.93, "charge": -0.76, "hydrogen_bonds_accepted": 0, "angle_from_the_leaving_atom": 102}, {"atoms": "B6–O13", "group": "O(P)", "length_ang": 1.449, "bond_order": 0.78, "charge": -0.84, "hydrogen_bonds_accepted": 0, "angle_from_the_leaving_atom": 99}], "other_changing_bonds": [{"atoms": "O5–H26", "length_ang": 1.04, "bond_order": 0.62}, {"atoms": "O15–H26", "length_ang": 1.493, "bond_order": 0.21}]}, "the products' complex"], "barrier_at_25_C_kJ_per_mol": {"ωB97M-V": 65.5, "PBE0-D3(BJ)": 65.0, "r²SCAN-D4": 60.6, "LC-ωPBE-D3(BJ)": 67.8, "ωB97M-V in C-PCM": 64.2}}, "net_reaction": {"about": "That bond's reaction with the neutral reagent, between separate molecules in the continuum with no explicit water, each at 1 mol/L but for water, which is pure. Against eight measured equilibria, ωB97M-V's net reactions are 28 kJ/mol (109%) too favourable for the four in which HF replaces a borate's OH, and 6 (47%) off on average for the rest.", "smiles": "O=P(O)(O)O + OB(O)O[Si](O)(O)O >> O=P(O)(O)OB(O)O + O[Si](O)(O)O", "free_energy_at_25_C_kJ_per_mol": {"ωB97M-V": 6.8, "PBE0-D3(BJ)": 7.2, "r²SCAN-D4": 7.4, "LC-ωPBE-D3(BJ)": 7.4, "CCSD(T)": 6.7, "ωB97M-V in C-PCM": 8.0}, "energy_without_thermal_terms_by_ωB97M-V_kJ_per_mol": 6.8}, "starts_in_the_search": 9834, "series": ["B–OSi(OH)₃, with OH or F on the centre, in which what changes is the number of F groups on the centre", "B(OH)₂ bound to a bridge, in which what changes is the group that leaves", "B(OH)₂–OSi(OH)₃ with each etchant"], "structures_ang": {"the separate cluster": ["O 2.422 1.452 0.560", "B 1.533 0.458 0.258", "O 1.956 -0.838 0.142", "O 0.203 0.745 0.060", "Si -1.135 -0.137 -0.262", "O -1.400 -1.011 1.094", "O -0.992 -1.056 -1.603", "O -2.360 0.864 -0.652", "H 2.009 2.328 0.617", "H 2.907 -0.954 0.293", "H -2.158 -1.614 1.121", "H -0.351 -1.783 -1.606", "H -2.633 1.546 -0.021"], "the reactants' complex": ["O -2.764 -1.913 2.048", "Si -1.444 -1.549 1.173", "O -0.631 -0.314 1.882", "O -0.587 -2.929 1.113", "O -1.889 -1.053 -0.323", "B -1.427 -0.401 -1.435", "O -0.174 -0.612 -1.965", "O -2.267 0.498 -2.031", "O 1.037 2.777 0.442", "P 1.892 1.576 -0.052", "O 3.331 2.223 -0.013", "O 1.622 1.332 -1.583", "O 1.744 0.331 0.758", "O -1.377 2.247 1.052", "O 1.485 -2.108 -0.448", "H -3.452 -1.243 2.181", "H 0.268 -0.084 1.525", "H 0.244 -2.866 0.584", "H 0.378 -1.297 -1.505", "H -1.892 0.901 -2.829", "H 0.047 2.577 0.665", "H 4.056 1.642 -0.304", "H 0.925 0.644 -1.790", "H -1.917 2.136 0.252", "H -1.281 1.342 1.426", "H 1.815 -1.290 -0.008", "H 2.257 -2.564 -0.816"], "saddle 1": ["O -2.618 0.212 -0.786", "Si -1.728 1.471 -0.228", "O -2.759 2.729 -0.100", "O -0.555 1.730 -1.358", "O -0.995 1.215 1.176", "B 0.060 0.490 1.764", "O -0.208 -0.271 2.897", "O 1.338 1.075 1.787", "O 2.581 -1.783 -0.212", "P 1.230 -1.159 -0.663", "O 0.720 -2.181 -1.724", "O 1.618 0.192 -1.385", "O 0.227 -0.912 0.422", "O -1.666 -1.716 -2.533", "O 3.513 -0.567 1.844", "H -3.430 -0.044 -0.322", "H -2.470 3.539 0.348", "H -0.816 1.998 -2.254", "H -1.121 -0.590 2.915", "H 1.475 1.709 1.068", "H 3.005 -1.340 0.615", "H -0.241 -2.020 -2.054", "H 0.856 0.835 -1.438", "H -2.237 -2.498 -2.468", "H -2.054 -1.055 -1.912", "H 2.760 0.066 1.963", "H 3.515 -1.123 2.639"], "intermediate 1": ["O -2.681 0.255 -0.653", "Si -1.687 1.510 -0.283", "O -2.654 2.812 -0.085", "O -0.695 1.663 -1.595", "O -0.754 1.298 0.998", "B 0.145 0.263 1.497", "O -0.334 -0.431 2.654", "O 1.435 0.882 1.878", "O 2.711 -1.526 -0.284", "P 1.378 -1.023 -0.742", "O 0.735 -2.069 -1.711", "O 1.599 0.335 -1.525", "O 0.339 -0.767 0.368", "O -1.743 -1.733 -2.327", "O 3.363 -0.622 1.987", "H -3.406 0.019 -0.054", "H -2.284 3.622 0.296", "H -1.080 1.787 -2.477", "H -1.139 -0.930 2.457", "H 1.667 1.625 1.300", "H 3.193 -1.087 1.077", "H -0.252 -1.931 -1.949", "H 0.765 0.874 -1.644", "H -2.252 -2.547 -2.188", "H -2.140 -1.067 -1.718", "H 2.516 0.077 2.033", "H 3.254 -1.289 2.689"], "saddle 2": ["O -0.260 2.842 -0.906", "Si 0.369 2.390 0.512", "O -0.385 3.080 1.782", "O 1.945 2.799 0.549", "O 0.277 0.721 0.639", "B -1.031 -0.083 0.747", "O -1.987 0.844 1.283", "O -0.808 -1.286 1.513", "O 0.392 -1.518 -2.074", "P -0.822 -0.525 -2.039", "O -0.456 0.809 -2.582", "O -1.946 -1.131 -2.984", "O -1.433 -0.542 -0.621", "O 2.319 -0.582 0.619", "O 0.892 -2.771 0.141", "H -0.347 2.132 -1.603", "H -1.233 2.645 1.989", "H 2.428 2.770 1.389", "H -2.886 0.488 1.272", "H -0.625 -1.094 2.443", "H 0.550 -2.093 -1.254", "H 1.266 0.103 0.620", "H -2.238 -2.033 -2.759", "H 2.016 -1.512 0.439", "H 2.871 -0.323 -0.139", "H 0.199 -2.398 0.757", "H 0.932 -3.731 0.269"], "intermediate 2": ["O -0.293 2.836 -0.895", "Si 0.368 2.402 0.510", "O -0.366 3.076 1.796", "O 1.943 2.803 0.521", "O 0.280 0.720 0.639", "B -1.045 -0.098 0.751", "O -1.978 0.841 1.295", "O -0.800 -1.292 1.513", "O 0.408 -1.484 -2.053", "P -0.829 -0.523 -2.031", "O -0.496 0.818 -2.578", "O -1.940 -1.159 -2.971", "O -1.443 -0.543 -0.613", "O 2.376 -0.598 0.652", "O 0.879 -2.798 0.116", "H -0.382 2.128 -1.596", "H -1.219 2.652 2.007", "H 2.439 2.796 1.354", "H -2.894 0.551 1.188", "H -0.635 -1.102 2.448", "H 0.559 -2.078 -1.241", "H 1.196 0.151 0.636", "H -2.208 -2.067 -2.745", "H 2.084 -1.519 0.453", "H 2.947 -0.336 -0.087", "H 0.205 -2.412 0.740", "H 0.842 -3.764 0.192"], "saddle 3": ["O -2.500 1.606 0.726", "Si -1.718 0.986 -0.554", "O -0.517 1.911 -1.144", "O -2.682 0.744 -1.839", "O -1.067 -0.454 0.015", "B -0.646 -0.794 1.727", "O -0.360 -2.157 1.731", "O -1.786 -0.380 2.440", "O 2.806 0.824 2.413", "P 1.774 0.530 1.258", "O 1.652 1.730 0.394", "O 2.335 -0.747 0.539", "O 0.437 0.147 1.961", "O 0.857 0.551 -3.262", "O 0.836 -1.450 -1.489", "H -2.431 1.056 1.542", "H 0.307 1.954 -0.584", "H -3.542 0.316 -1.713", "H 0.501 -2.384 1.352", "H -2.461 -1.073 2.493", "H 2.928 0.114 3.068", "H -0.448 -0.949 -0.607", "H 1.821 -1.061 -0.274", "H 0.400 1.177 -2.661", "H 0.923 -0.800 -2.243", "H 1.727 0.946 -3.423", "H 0.855 -2.343 -1.866"], "the products' complex": ["O -2.170 2.704 2.216", "Si -0.990 1.868 1.465", "O -0.184 1.169 2.688", "O -0.061 2.869 0.532", "O -1.513 0.783 0.360", "B 1.218 -1.213 0.499", "O 0.780 -2.377 -0.025", "O 1.310 -1.030 1.855", "O -0.279 0.330 -1.895", "P 1.260 0.531 -1.666", "O 1.546 2.059 -1.461", "O 2.057 -0.045 -2.766", "O 1.571 -0.080 -0.238", "O -1.992 -1.740 0.911", "O 1.213 -2.741 -2.633", "H -2.765 3.262 1.693", "H 0.417 0.418 2.482", "H 0.238 3.711 0.911", "H 0.875 -2.507 -1.012", "H 1.089 -1.824 2.366", "H 0.410 -2.849 -3.166", "H 0.996 2.468 -0.731", "H -0.848 0.542 -1.089", "H -2.767 -2.091 0.445", "H -1.226 -2.198 0.516", "H -1.755 -0.158 0.625", "H 1.566 -1.859 -2.883"], "saddle 4": ["O 2.970 1.232 1.423", "Si 2.056 -0.095 1.206", "O 2.587 -1.038 -0.036", "O 2.131 -0.845 2.644", "O 0.524 0.287 0.770", "B -0.944 -0.877 0.643", "O -1.902 -0.273 1.438", "O -0.393 -2.087 1.066", "O 0.878 -1.759 -1.913", "P -0.330 -0.769 -2.085", "O 0.038 0.596 -2.531", "O -1.225 -1.457 -3.190", "O -1.184 -0.792 -0.783", "O -2.831 2.104 0.287", "O -0.171 2.384 -0.447", "H 3.161 1.816 0.673", "H 3.452 -1.476 0.005", "H 1.648 -1.677 2.762", "H -2.278 0.542 1.041", "H -0.541 -2.239 2.010", "H 1.569 -1.510 -1.229", "H -0.128 1.917 -1.314", "H -1.538 -2.356 -2.984", "H -3.453 1.988 -0.450", "H -3.250 2.758 0.870", "H 0.286 1.210 0.354", "H -1.132 2.416 -0.229"]}, "run_times": ["search by a learned potential (OrbMol-v2) plus a model of solvation (27 atoms): 690 s on 32 vCPUs (AMD EPYC).", "convergence of saddles, with the descents to their ends, by B3LYP-D4 in C-PCM water, in PySCF, 4 runs (27 atoms): 652 to 1,677 s each on 16 vCPUs (AMD EPYC, Intel Xeon).", "relaxation of the lowest candidates by B3LYP-D4 in C-PCM water, in PySCF, 4 runs (27 atoms): 514 to 697 s each on 16 vCPUs (AMD EPYC, Intel Xeon).", "vibrations by B3LYP-D4 in C-PCM water, in PySCF, 8 runs (27 atoms): 648 to 833 s each on 32 vCPUs (AMD EPYC, Intel Xeon).", "def2-TZVPD single points in PySCF, in four functionals in SMD water, and in ωB97M-V also in C-PCM and a vacuum, 9 runs (27 atoms): 608 to 949 s each on 8 vCPUs (AMD EPYC, Intel Xeon).", "search by a learned potential (OrbMol-v2) plus a model of solvation, 3 runs (12 to 14 atoms): 113 to 445 s each on 16 vCPUs (AMD EPYC).", "relaxation of the lowest candidates by B3LYP-D4 in C-PCM water, in PySCF, 5 runs (8 to 14 atoms): 57 to 233 s each on 4 vCPUs (AMD EPYC).", "vibrations by B3LYP-D4 in C-PCM water, in PySCF, 2 runs (13 to 14 atoms): 88 to 165 s each on 16 vCPUs (AMD EPYC).", "search by a learned potential (OrbMol-v2) plus a model of solvation, 2 runs (8 to 9 atoms): 161 to 208 s each on 4 vCPUs (AMD EPYC).", "vibrations by B3LYP-D4 in C-PCM water, in PySCF, 3 runs (8 to 12 atoms): 62 to 234 s each on 4 vCPUs (AMD EPYC).", "def2-TZVPD single points in PySCF, in four functionals in SMD water, and in ωB97M-V also in C-PCM and a vacuum, 5 runs (8 to 14 atoms): 118 to 234 s each on 4 vCPUs (AMD EPYC, Intel Xeon)."]}